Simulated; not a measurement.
{"formula": "Sr2CeTcO6", "space_group": "P2_1/c", "property": "a calculation that gave no result", "of": {"calculation": "magnetocrystalline anisotropy", "settings": {"functional": "r2SCAN", "self-consistent": false}}, "method": {"name": "magnetocrystalline anisotropy, for the crystal as relaxed in r²SCAN", "program": "dft"}, "notes": ["The remaining notes are on the crystal's structure and ground state.", "r²SCAN can choose the wrong magnetic order, or give one to a crystal that really has none."], "caution": "The crystal's structure or ground state is in some doubt; see the notes after the results.", "structure": {"cell": {"a": 5.831, "b": 5.897, "c": 10.084, "beta": 124.92}, "sites": [["Sr", "4e", 0.2606, 0.0385, 0.7509], ["Ce", "2a", 0, 0, 0], ["Tc", "2d", 0.5, 0, 0.5], ["O", "4e", 0.1827, 0.0226, 0.2638], ["O", "4e", 0.2679, 0.6997, 0.0426], ["O", "4e", 0.3471, 0.2239, 0.0435]], "relaxed_in": "r²SCAN", "starting_structure": "a calculated one from the Alexandria database"}, "ground_state": {"method": "r²SCAN", "program": "dft", "energy_above_hull_meV_per_atom": 34, "magnetic_order": "antiferromagnetic"}, "notes_on_the_results": {"notes": ["The anisotropy is not settled, since second variation couldn't be solved, and self-consistent runs alone aren't made for an order of so low a symmetry. The finest k-mesh has 60 points, with a smearing of 0.05 eV.", "The remaining notes are on the crystal's structure and ground state.", "Without a U, the gap in r²SCAN of a compound with moments on an open d shell can be several times too narrow."]}, "run_times": {"this_calculation": ["r²SCAN single point with force-theorem magnetic anisotropy, stopped by an error (20 atoms, 60 k-points, spin-polarised): 69 s on 16 vCPUs (Intel Xeon).", "r²SCAN single point (20 atoms, 60 k-points, spin-polarised): 30 s on 16 vCPUs (Intel Xeon).", "pymatgen, Ewald sums of magnetic dipoles: 1 s on 4 vCPUs (Intel Xeon).", "Together these used 26 vCPU-minutes."]}}